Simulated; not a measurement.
{"material": "P4/mmm Sr₂Nb₅O₉(001) on P-6m2 LiPd(10-10)", "family": "joints between two conductors", "design": {"substrate": "LiPd", "film": "Sr2Nb5O9", "fit": 1}, "method": "One abrupt interface between two stoichiometric slabs in vacuum, at 0 K, with the film strained to the substrate. Indices are on the axes of each space group's standard setting. Each crystal was relaxed beforehand in r²SCAN+rVV10 in VASP. The learned potential PET-MAD ranked its faces and endings, and with D3 chose the arrangement, and but for magnetic metals and some other magnets set the film's thinning and inner displacements and each slab's far face, which DFT holds as they are. r²SCAN+rVV10 in our DFT code (PAW, 480 eV, dipole correction) relaxed up to 6 Å on each side of the interface, and the same atoms of each slab alone, for up to three pairs of endings. The values are those of the pair with the highest work of separation less the cost of its two cuts, which is the potential's less what the bare slabs gain in DFT.", "check_against_measurements": {"summary": "The works were compared with published values for 30 pairs. The 6 pairs of solid elements, whose values rest on estimated surface energies, were 0.27 J/m² off (root mean square), but the 24 of a metal on a carbide, nitride or boride, mostly measured as liquid drops and then raised by 28% (the median by which the solid metals' calculated surface energies exceed their liquids' measured surface tensions), were 1.3 J/m² too high on average, and their differences hardly beat predicting none (1.15 against 1.26 J/m²). The work functions of 41 faces, nearly all of elements, were 0.31 eV off, and 0.11 eV too low on average. Works between other compounds, and the distance, are unchecked. About a fifth of the library was added after this comparison: most of its magnets, ordered alloys and semimetals, every crystal of over 24 atoms, and those with Pr, Nd or a noble gas.", "properties": {"work of separation": {"bar": "missed, with an error in a change of 1.18 J/m², against a bar of 0.45 and 1.44 for predicting no change", "least_change_taken_as_resolved": "1.45 J/m²"}, "contact potential": {"bar": "missed, with an error in a change of 0.41 eV, against a bar of 0.30 and 0.82 for predicting no change", "least_change_taken_as_resolved": "0.45 eV"}}}, "warnings": ["Nothing tests how far the two crystals would react in time, or whether this interface could be grown. Other faces, endings or oxygen contents can give very different values."], "caution": "Some of these results are doubtful; see the notes after them.", "substrate": {"formula": "LiPd", "space_group": "P-6m2", "lattice_lengths_A": [2.76, 2.76, 4.127], "face": "(10-10)", "cells_in_the_ending": 1, "outer_planes_before_relaxing": "Pd, Li at 0.8 Å, Pd at 2.4 Å", "on_the_relaxed_bare_face": "each element's outermost atom lies at a depth of 0.0 Å for Li and 1.0 Å for Pd", "bare_work_function_eV": 3.16}, "film": {"formula": "Sr2Nb5O9", "space_group": "P4/mmm", "lattice_lengths_A": [4.14, 4.14, 12.001], "face": "(001)", "cells_in_the_ending": 1, "outer_planes_before_relaxing": "NbO₂, Nb₂O at 2.1 Å", "on_the_relaxed_bare_face": "each element's outermost atom lies at a depth of 0.0 Å for O, 0.1 Å for Nb and 5.9 Å for Sr", "note": "The lattice lengths are the unstrained crystal's, and the bare levels the strained film's.", "bare_work_function_eV": 2.91}, "fit": "2 cells of Sr₂Nb₅O₉(001) on 3 of LiPd(10-10), with [100] along [0001], in 34.2 Å² and 62 atoms; the film is strained by +0.0% and −0.3% in the plane and +0.2% along its normal", "values": {"work_of_separation_J_per_m2": 1.89, "shortest_distance_across_A": 1.87, "contact_potential_eV": -0.25}, "standard_errors": {}, "definitions": {"work_of_separation_J_per_m2": "The energy to part the interface into two relaxed slabs, with the film still strained.", "shortest_distance_across_A": "The shortest distance between an atom of the substrate and one of the film.", "contact_potential_eV": "The film's work function less the substrate's, on the bare faces that join."}, "search": ["the learned potential PET-MAD, with D3's dispersion, relaxed 32 placings of 2 pairs of endings, and has a work of separation of 2.19 J/m² for this one", "LiPd ends, before relaxing and in one cell of its face, in Pd, Li at 0.8 Å, Pd at 2.4 Å", "Sr₂Nb₅O₉ ends, before relaxing and in one cell of its face, in NbO₂, Nb₂O at 2.1 Å"], "other_endings": ["in the same DFT with Sr₂Nb₅O₉ ending in SrO, NbO₂ at 2.0 Å, which ranks 0.75 J/m² behind: contact potential −1.64 eV and work of separation 1.15 J/m², with a bare work function of 1.53 eV for Sr₂Nb₅O₉ and O–Pd nearest across (its joined cell's furthest atom, of O, moved 0.36 Å; less sure, for a rearranged bare slab)"], "bonding": "shortest distance across 1.87 Å (O–Li, the film's atom first); contacts within 1.17 times their covalent radii and 0.7 Å of both atoms' shortest: O–Li 8.8 per nm² at 1.87–2.03 Å, Nb–Pd 8.8 per nm² at 2.69–3.00 Å", "structure": {"cell_A": [[0.0, 4.127, 0.0], [-8.281, 0.0, 0.0], [0.0, 0.0, 35.84]], "symbols": "Li Pd Li Pd Li Pd Li Pd Li Pd Li Pd Li Pd Li Pd Li Pd Li Pd Li Pd Li Pd Li Pd Li Pd Li Pd Sr O Nb O O O Sr O O Nb Nb Nb O Nb O O Sr O Nb O O O Sr O O Nb Nb Nb O Nb O O", "substrate_atoms": 30, "positions_from_the_learned_potential_A": [[-2.77, 4.12, 6.76], [-4.15, 2.06, 7.71], [-4.14, 4.13, 9.23], [-2.76, 2.06, 10.07], [-2.76, 0.0, 11.64], [-4.12, 2.07, 12.44], [-4.13, 0.0, 13.96], [-2.75, 2.07, 14.94], [-5.51, 2.07, 17.11], [-4.14, 0.0, 16.33], [-0.01, 4.12, 6.76], [-1.39, 2.06, 7.71], [-1.38, 4.13, 9.23], [-0.0, 2.06, 10.07], [-0.0, 0.0, 11.64], [-1.38, 2.07, 12.48], [-1.37, 0.01, 13.96], [-8.28, 2.07, 14.95], [-2.88, 2.07, 17.62], [-1.38, 0.01, 16.35], [-5.53, 4.12, 6.76], [-6.91, 2.06, 7.71], [-6.9, 4.13, 9.23], [-5.52, 2.06, 10.07], [-5.52, 0.0, 11.64], [-6.92, 2.07, 12.44], [-6.89, 0.01, 13.96], [-5.52, 2.07, 14.78], [-8.16, 2.07, 17.63], [-6.89, 0.0, 16.33], [-7.56, 2.07, 28.75], [-5.55, 4.11, 29.08], [-5.51, 0.0, 27.13], [-5.51, 2.06, 27.14], [-7.59, 0.0, 27.14], [-5.53, 4.12, 25.18], [-7.59, 2.07, 24.94], [-5.52, 2.06, 23.22], [-7.59, 4.13, 23.25], [-5.52, 4.13, 23.05], [-5.52, 2.06, 21.05], [-7.58, 0.0, 21.09], [-7.59, 2.06, 21.09], [-5.52, 0.01, 18.96], [-5.52, 2.07, 18.95], [-7.6, 4.13, 19.01], [-3.42, 2.07, 28.75], [-1.41, 4.11, 29.08], [-1.37, 0.0, 27.13], [-1.37, 2.06, 27.14], [-3.45, 0.0, 27.14], [-1.39, 4.12, 25.18], [-3.45, 2.07, 24.94], [-1.38, 2.06, 23.24], [-3.45, 4.13, 23.25], [-1.38, 0.0, 23.06], [-1.38, 2.06, 21.09], [-3.45, 0.0, 21.09], [-3.45, 2.06, 21.09], [-1.38, 0.01, 19.04], [-1.39, 2.07, 18.95], [-3.44, 4.13, 19.02]], "relaxed_positions_A": [[-2.77, 4.12, 6.76], [-4.15, 2.06, 7.71], [-4.14, 4.13, 9.23], [-2.76, 2.06, 10.07], [-2.76, 0.0, 11.64], [-4.12, 2.06, 12.45], [-4.14, 0.0, 14.01], [-2.76, 2.06, 14.97], [-5.52, 2.06, 17.19], [-4.16, 0.0, 16.39], [-0.01, 4.12, 6.76], [-1.39, 2.06, 7.71], [-1.38, 4.13, 9.23], [-0.0, 2.06, 10.07], [0.0, 0.0, 11.64], [-1.38, 2.06, 12.49], [-1.38, -0.0, 14.02], [-8.28, 2.06, 14.97], [-2.87, 2.07, 17.7], [-1.38, 0.0, 16.45], [-5.53, 4.12, 6.76], [-6.91, 2.06, 7.71], [-6.9, 4.13, 9.23], [-5.52, 2.06, 10.07], [-5.52, 0.0, 11.64], [-6.92, 2.06, 12.45], [-6.89, 0.0, 14.01], [-5.52, 2.07, 14.81], [-8.17, 2.06, 17.71], [-6.88, 0.0, 16.39], [-7.56, 2.07, 28.87], [-5.55, 4.11, 29.2], [-5.51, 0.0, 27.24], [-5.51, 2.06, 27.25], [-7.59, 0.0, 27.25], [-5.53, 4.12, 25.29], [-7.59, 2.07, 25.06], [-5.52, 2.06, 23.33], [-7.59, 4.13, 23.36], [-5.52, 4.13, 23.19], [-5.52, 2.07, 21.16], [-7.59, 0.0, 21.2], [-7.59, 2.06, 21.21], [-5.52, 0.0, 19.07], [-5.52, 2.06, 19.06], [-7.6, 4.13, 19.14], [-3.42, 2.07, 28.87], [-1.41, 4.11, 29.2], [-1.37, 0.0, 27.24], [-1.37, 2.06, 27.25], [-3.45, 0.0, 27.25], [-1.39, 4.12, 25.29], [-3.45, 2.07, 25.06], [-1.38, 2.06, 23.35], [-3.46, 4.13, 23.36], [-1.38, 0.0, 23.2], [-1.38, 2.06, 21.21], [-3.46, 0.0, 21.2], [-3.45, 2.06, 21.22], [-1.38, 0.0, 19.14], [-1.38, 2.06, 19.09], [-3.44, 4.13, 19.14]], "largest_force_eV_per_A": 0.042}, "notes_on_the_results": {"warnings": ["The joined cell has rearranged, moving an atom of Li in LiPd by 2.4 Å, and another search could end elsewhere.", "Alone, the slab of LiPd has rearranged, moving an atom of Li by 2.3 Å, much as in the joined cell. Its bare levels are that slab's, and the work is measured against it."]}, "run_times": ["structure search with the learned potential PET-MAD and D3 (62 atoms): 150 s on 16 vCPUs (AMD EPYC).", "r²SCAN+rVV10 relaxation of a slab in our DFT code, 3 runs (32 to 62 atoms): 109 to 766 s each on 16 vCPUs (Intel Xeon).", "r²SCAN+rVV10 single point of a slab in our DFT code, 3 runs (32 to 62 atoms): 94 to 471 s each on 16 vCPUs (Intel Xeon).", "r²SCAN+rVV10 relaxation of a slab in our DFT code, 2 runs (30 to 62 atoms): 37 to 145 s each on 16 vCPUs (Intel Xeon).", "r²SCAN+rVV10 single point of a slab in our DFT code, 2 runs (30 to 62 atoms): 33 to 143 s each on 16 vCPUs (Intel Xeon)."]}